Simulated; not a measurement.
{"film": "amorphous Ta₂O₅", "guest": "Os", "method": "Plane-wave PAW DFT in our DFT code, at Γ, in fixed periodic cells with one added atom of the guest. Many starts were proposed by a learned potential, and r²SCAN found every structure here, with a cutoff of 330 eV, coarse grids and a held total spin. Energies are single points at those structures, with a free spin and the program's search for lower electronic states, in r²SCAN, r²SCAN+rVV10 and PBEsol at 570 eV, and in HSE06 and DD-PBE0 at 510 eV. (The cutoffs are smooth, and the program's warnings quote their upper ends, 10% higher.) Another method may prefer another site, spin or path than r²SCAN's. DD-PBE0 is PBE0 with 1/ε∞ of exact exchange, here 0.23. A full shell with a wide gap was tested for a magnetic state only in r²SCAN. There is no spin–orbit coupling, and no thermal or zero-point term. A cell's highest filled and lowest empty Kohn–Sham levels are given where they lie at the guest, shifted for its images, which can put them outside the gap.", "cells": "The film is modelled by 6 periodic cells, with no surface, which were chosen from 8 for a low energy and a wide gap. First the learned potential PET-MAD-S 1.6 quenched them from the melt at a median rate of about 70 K/ps, with springs to keep hot anions from pairing. r²SCAN, in an earlier build of our DFT code, then aged each by keeping whichever of over 100 local disturbances lowered it, and r²SCAN+rVV10 relaxed it to zero stress. This record uses 3 of them.", "check_against_measurements": "We found no measured energy of solution or charge level to check these against. Ten ions' bonds in silica, two silicate glasses and As₂Se₃ were a mean of 3.7% from those in X-ray absorption, and mostly too long, which missed our mark of 3%. The measured ions have compensating charges nearby, which these lack, and six are in a glass of another composition.", "known_errors": "Cells scatter by a median 0.14 eV, and in 10 trials another seed's first search moved the stablest energy by a mean of 0.15 eV (each about 6% of a typical one), and at worst by 0.65 eV. In cells four times as large, 9 energies at charge +1 moved by a mean of 0.02 eV (about 1%), 16 at +2 by 0.10 eV (2%), and 10 at higher charges by 0.25 eV (5%), and at worst by 0.53 eV. About a tenth of charged sites have a potential that is centred away from the guest, and can be further off. VASP's r²SCAN, at the same structures, differed from 21 energies of solution by a mean of 0.04 eV (1.5%). A search twice as hard found a site over 0.1 eV lower for 16 of 81 charges, and ended that much higher for 3. Real films have rarer and deeper sites, and other defects, than a few small cells do, and their density may differ.", "film_alone": {"atoms_in_a_cell": {"O": 75, "Ta": 30}, "density_g_per_cm3": 7.82, "r²SCAN_permittivity_at_Γ_as_a_median_of_three_cells": {"static": 22.33, "optical": 4.35}, "gap_at_Γ_eV": {"r²SCAN": 3.74, "r²SCAN+rVV10": 3.73, "PBEsol": 3.27, "HSE06": 4.81, "DD-PBE0": 5.39}}, "definitions": "An energy of solution is that of moving one atom from its own crystal (hcp Os, relaxed in each semilocal method on a dense mesh), or from the vacuum, to the lowest site found in a cell. Any electrons go to or from the middle of that method's gap. A real contact sets another Fermi level, and each eV higher adds the charge × 1 eV, so a negative energy needn't mean that the metal dissolves. A charge is the whole cell's, and needn't be the guest's oxidation state. Its images are corrected by Kumagai and Oba's scheme. Charges from −1 to +4 were tried. A learned potential relaxed over 100 starts in a cell, in its voids and its bonds, and at each charge r²SCAN relaxed the lowest few and some others. In cell 1 r²SCAN also started from low sites found there for Sn, Au, Co and Ru. In cell 2 r²SCAN also started from low sites found there for Sn, Sb and Au. In cell 3 r²SCAN also started from low sites found there for Mg, Ru and Au. The guest replaces no atom, so a slow reaction with the film could end lower. A charge has values only if r²SCAN leaves no loose electron, hole or spin in the film in at least half of the cells, though the film's own bonds may take up or give a pair of electrons. A level under 0 or over the gap lies in a band. Two of the film's atoms count as bonded up to 0.33 Å over their covalent radii's sum, unless both are Si, Ge, B or P and they share two or more N, O or C neighbours. A bond is listed as broken or made only if their distance also changes by over 0.5 Å, and a metal's contacts with metals, Si or Ge aren't listed.", "stablest_charge_at_mid-gap": {"r²SCAN": "+4", "r²SCAN+rVV10": "+4", "PBEsol": "+4", "HSE06": "+4", "DD-PBE0": "+4"}, "its_mean_energy_of_solution_eV": {"from_its_crystal": {"r²SCAN": 1.76, "r²SCAN+rVV10": 1.67, "PBEsol": 1.97}, "from_the_free_atom": {"r²SCAN": -6.33, "r²SCAN+rVV10": -6.89, "PBEsol": -7.5, "HSE06": -6.47, "DD-PBE0": -6.45}}, "references'_moments_μB": {"the_free_atom": 4.0}, "mean_charge_levels_over_the_valence_edge_eV": {"r²SCAN": {"+4/+2": 2.07, "+2/+1": 2.58, "+1/0": 2.61, "0/−1": 3.45}, "r²SCAN+rVV10": {"+4/+2": 2.06, "+2/+1": 2.57, "+1/0": 2.6, "0/−1": 3.44}, "PBEsol": {"+4/+2": 1.7, "+2/0": 2.31, "0/−1": 3.38}, "HSE06": {"+4/+3": 2.75, "+3/+2": 2.84, "+2/+1": 3.34, "+1/0": 3.38, "0/−1": 4.35}, "DD-PBE0": {"+4/+3": 3.03, "+3/+2": 3.1, "+2/+1": 3.63, "+1/0": 3.66, "0/−1": 4.61}}, "methods_agree_on": {"the_stablest_charge": true, "the_sign_from_its_crystal": true, "the_sign_from_the_free_atom": true}, "by_charge": {"−1": {"mean_from_its_crystal_eV": {"r²SCAN": 5.18, "r²SCAN+rVV10": 5.08, "PBEsol": 5.2}, "mean_from_the_free_atom_eV": {"r²SCAN": -2.9, "r²SCAN+rVV10": -3.48, "PBEsol": -4.26, "HSE06": -1.83, "DD-PBE0": -1.9}, "r²SCAN_lowest_sites": {"cell 1": {"charge_correction_in_that_eV": -0.06, "film's_bonds_changed": {"broken": {"Ta–O": 6}, "made": {"Ta–O": 8}}, "neighbours_Å": "O 1.97, O 2.03, Ta 2.46, Ta 2.54", "guest's_Bader_charge_e": 0.27, "cell's_moment_μB": 1.0, "guest's_Hirshfeld_moment_μB": 0.88, "highest_filled_level": {"over_the_film's_valence_edge_eV": 1.52, "share_on_the_guest": 0.44}, "lowest_empty_level": {"over_the_film's_valence_edge_eV": 2.77, "share_on_the_guest": 0.64}}, "cell 2": {"from_its_crystal_eV": 5.3, "charge_correction_in_that_eV": 0.07, "film's_bonds_changed": {"broken": {"Ta–O": 1}, "made": {"Ta–O": 1}}, "neighbours_Å": "O 1.95, O 2.04, O 2.31", "guest's_Bader_charge_e": 0.25, "cell's_moment_μB": 1.0, "guest's_Hirshfeld_moment_μB": 0.79, "highest_filled_level": {"over_the_film's_valence_edge_eV": 2.06, "share_on_the_guest": 0.51}, "lowest_empty_level": {"over_the_film's_valence_edge_eV": 3.48, "share_on_the_guest": 0.48}, "atoms_within_3.6_Å_of_the_guest_xyz": "O 1.61 0.62 0.92; O -1.49 0.06 -1.40; O 0.29 -2.25 -0.43; Ta -2.19 1.33 -0.11; Ta 1.62 1.90 -0.72; Ta 0.84 0.00 2.56; O 0.34 1.84 -2.27; O -0.88 -1.01 2.74; O 2.78 0.44 -1.54; O -1.76 2.10 1.68; O 0.71 3.11 0.53; Ta -0.66 0.68 -3.33; O -3.46 0.20 0.62; O 0.57 -0.69 -3.42; O 1.73 -1.60 2.63"}, "cell 3": {"from_its_crystal_eV": 5.16, "charge_correction_in_that_eV": 0.08, "film's_bonds_changed": "none", "guest's_Bader_charge_e": 0.0, "cell's_moment_μB": 1.0, "guest's_Hirshfeld_moment_μB": 0.82, "highest_filled_level": {"over_the_film's_valence_edge_eV": 1.9, "share_on_the_guest": 0.59}, "lowest_empty_level": {"over_the_film's_valence_edge_eV": 3.57, "share_on_the_guest": 0.55}}}}, "0": {"mean_from_its_crystal_eV": {"r²SCAN": 3.6, "r²SCAN+rVV10": 3.5, "PBEsol": 3.45}, "mean_from_the_free_atom_eV": {"r²SCAN": -4.49, "r²SCAN+rVV10": -5.06, "PBEsol": -6.01, "HSE06": -3.77, "DD-PBE0": -3.81}, "r²SCAN_lowest_sites": {"cell 1": {"film's_bonds_changed": {"broken": {"Ta–O": 6}, "made": {"Ta–O": 8}}, "neighbours_Å": "O 1.97, O 2.03, O 2.05, O 2.09, Ta 2.46, Ta 2.52, O 2.59", "guest's_Bader_charge_e": 0.8, "cell's_moment_μB": 0, "highest_filled_level": {"over_the_film's_valence_edge_eV": 2.53, "share_on_the_guest": 0.58}}, "cell 2": {"from_its_crystal_eV": 3.94, "film's_bonds_changed": {"broken": {"Ta–O": 1}, "made": {"Ta–O": 3}}, "guest's_Bader_charge_e": 0.78, "cell's_moment_μB": 0, "highest_filled_level": {"over_the_film's_valence_edge_eV": 1.97, "share_on_the_guest": 0.54}}, "cell 3": {"from_its_crystal_eV": 3.59, "film's_bonds_changed": "none", "neighbours_Å": "O 2.08, O 2.13, O 2.14, O 2.14, Ta 2.54", "guest's_Bader_charge_e": 0.51, "cell's_moment_μB": 0, "highest_filled_level": {"over_the_film's_valence_edge_eV": 2.29, "share_on_the_guest": 0.63}}}}, "+1": {"mean_from_its_crystal_eV": {"r²SCAN": 2.86, "r²SCAN+rVV10": 2.77, "PBEsol": 2.87}, "mean_from_the_free_atom_eV": {"r²SCAN": -5.22, "r²SCAN+rVV10": -5.79, "PBEsol": -6.59, "HSE06": -4.75, "DD-PBE0": -4.77}, "r²SCAN_lowest_sites": {"cell 1": {"charge_correction_in_that_eV": 0.06, "film's_bonds_changed": {"broken": {"Ta–O": 6}, "made": {"Ta–O": 8}}, "guest's_Bader_charge_e": 1.06, "cell's_moment_μB": 1.0, "guest's_Hirshfeld_moment_μB": 0.78, "highest_filled_level": {"over_the_film's_valence_edge_eV": 1.75, "share_on_the_guest": 0.54}, "lowest_empty_level": {"over_the_film's_valence_edge_eV": 3.23, "share_on_the_guest": 0.48}, "atoms_within_3.6_Å_of_the_guest_xyz": "O 1.15 -1.56 -0.26; O -1.33 -1.25 -0.83; O 1.62 1.19 0.25; O -1.29 1.52 0.66; O 0.03 0.00 2.39; Ta -2.45 0.30 -0.36; Ta 1.16 1.88 -1.56; O -1.06 -2.36 1.73; O -0.19 3.05 -0.98; O 1.70 0.64 -3.04"}, "cell 2": {"from_its_crystal_eV": 3.54, "charge_correction_in_that_eV": 0.06, "film's_bonds_changed": {"made": {"Ta–O": 3}}, "guest's_Bader_charge_e": 1.0, "cell's_moment_μB": 1.0, "guest's_Hirshfeld_moment_μB": 0.74, "highest_filled_level": {"over_the_film's_valence_edge_eV": 1.68, "share_on_the_guest": 0.57}, "lowest_empty_level": {"over_the_film's_valence_edge_eV": 2.61, "share_on_the_guest": 0.5}}, "cell 3": {"from_its_crystal_eV": 2.82, "charge_correction_in_that_eV": 0.03, "film's_bonds_changed": "none", "guest's_Bader_charge_e": 0.84, "cell's_moment_μB": 1.0, "guest's_Hirshfeld_moment_μB": 0.82, "highest_filled_level": {"over_the_film's_valence_edge_eV": 1.57, "share_on_the_guest": 0.58}, "lowest_empty_level": {"over_the_film's_valence_edge_eV": 2.95, "share_on_the_guest": 0.6}}}}, "+2": {"mean_from_its_crystal_eV": {"r²SCAN": 2.15, "r²SCAN+rVV10": 2.06, "PBEsol": 2.1}, "mean_from_the_free_atom_eV": {"r²SCAN": -5.93, "r²SCAN+rVV10": -6.5, "PBEsol": -7.36, "HSE06": -5.69, "DD-PBE0": -5.7}, "r²SCAN_lowest_sites": {"cell 1": {"charge_correction_in_that_eV": 0.21, "film's_bonds_changed": {"broken": {"Ta–O": 6}, "made": {"Ta–O": 8}}, "guest's_Bader_charge_e": 1.35, "cell's_moment_μB": 0, "highest_filled_level": {"over_the_film's_valence_edge_eV": 1.39, "share_on_the_guest": 0.54}, "lowest_empty_level": {"over_the_film's_valence_edge_eV": 2.8, "share_on_the_guest": 0.47}, "atoms_within_3.6_Å_of_the_guest_xyz": "O -1.22 -1.08 -1.04; O 1.16 -1.53 -0.34; O 1.62 1.23 0.08; O 0.14 0.07 2.04; O -1.32 1.57 0.54; Ta -2.44 0.40 -0.54; Ta 1.17 1.91 -1.74; O -1.01 -2.28 1.50; O -0.20 3.02 -1.17; Ta -2.00 -2.97 0.06; Ta -1.05 -1.31 3.17"}, "cell 2": {"from_its_crystal_eV": 2.52, "charge_correction_in_that_eV": 0.22, "film's_bonds_changed": "none", "neighbours_Å": "O 2.05, O 2.06, O 2.09, O 2.09, O 2.12, O 2.14", "guest's_Bader_charge_e": 1.35, "cell's_moment_μB": 0, "highest_filled_level": {"over_the_film's_valence_edge_eV": 1.38, "share_on_the_guest": 0.56}, "atoms_within_3.6_Å_of_the_guest_xyz": "O 2.00 0.43 -0.16; O -0.06 1.86 -0.89; O 0.31 0.65 1.96; O -0.03 -0.48 -2.04; O -2.03 0.58 0.13; O -0.32 -1.94 0.84; Ta 1.11 2.28 0.67; Ta -1.30 0.95 -2.12; Ta 1.31 -2.67 -0.01; O 2.15 -1.77 -1.52; O -0.54 -3.35 -1.14"}, "cell 3": {"from_its_crystal_eV": 2.14, "charge_correction_in_that_eV": 0.04, "film's_bonds_changed": {"broken": {"Ta–O": 4}, "made": {"Ta–O": 4}}, "guest's_Bader_charge_e": 1.36, "cell's_moment_μB": 0, "highest_filled_level": {"over_the_film's_valence_edge_eV": 1.93, "share_on_the_guest": 0.6}, "atoms_within_3.6_Å_of_the_guest_xyz": "O -0.93 0.65 1.66; O 1.55 -0.40 -1.28; O 1.53 -0.05 1.43; O 0.19 1.87 -0.95; O -2.00 0.00 -0.78; O -0.31 -1.94 0.96; Ta -1.80 -1.86 -0.21; Ta 0.37 -1.03 -2.66; Ta 0.37 0.93 2.99; O -1.00 -2.31 -2.10; O -0.26 0.56 -3.30; O 1.66 2.21 2.07; Ta -1.03 3.40 -0.32"}}}, "+4": {"mean_from_its_crystal_eV": {"r²SCAN": 1.76, "r²SCAN+rVV10": 1.67, "PBEsol": 1.97}, "mean_from_the_free_atom_eV": {"r²SCAN": -6.33, "r²SCAN+rVV10": -6.89, "PBEsol": -7.5, "HSE06": -6.47, "DD-PBE0": -6.45}, "r²SCAN_lowest_sites": {"cell 1": {"charge_correction_in_that_eV": 0.85, "film's_bonds_changed": {"broken": {"Ta–O": 7}, "made": {"Ta–O": 10}}, "neighbours_Å": "O 1.89, O 1.90, O 1.98, O 2.03, O 2.08, O 2.11", "guest's_Bader_charge_e": 2.07, "cell's_moment_μB": 2.0, "guest's_Hirshfeld_moment_μB": 1.36, "highest_filled_level": {"over_the_film's_valence_edge_eV": 0.89, "share_on_the_guest": 0.45}, "lowest_empty_level": {"over_the_film's_valence_edge_eV": 1.9, "share_on_the_guest": 0.59}}, "cell 2": {"from_its_crystal_eV": 2.25, "charge_correction_in_that_eV": 0.63, "film's_bonds_changed": {"broken": {"Ta–O": 3}, "made": {"Ta–O": 3}}, "neighbours_Å": "O 1.91, O 1.96, O 1.96, O 2.07, O 2.10, O 2.11", "guest's_Bader_charge_e": 1.99, "cell's_moment_μB": 2.0, "guest's_Hirshfeld_moment_μB": 1.35, "highest_filled_level": {"over_the_film's_valence_edge_eV": 0.76, "share_on_the_guest": 0.46}, "lowest_empty_level": {"over_the_film's_valence_edge_eV": 2.11, "share_on_the_guest": 0.55}}, "cell 3": {"from_its_crystal_eV": 1.72, "charge_correction_in_that_eV": 0.47, "film's_bonds_changed": {"broken": {"Ta–O": 4}, "made": {"Ta–O": 5}}, "neighbours_Å": "O 1.87, O 1.99, O 2.06, O 2.06, O 2.07, O 2.10", "guest's_Bader_charge_e": 2.0, "cell's_moment_μB": 2.0, "guest's_Hirshfeld_moment_μB": 1.36, "highest_filled_level": {"over_the_film's_valence_edge_eV": 0.83, "share_on_the_guest": 0.43}, "lowest_empty_level": {"over_the_film's_valence_edge_eV": 2.21, "share_on_the_guest": 0.56}}}}}, "doubts": ["Some of these results are doubtful; see the notes after them."], "notes_on_the_results": {"doubts": ["At charge −1 in cell 1, the film ends 0.21 eV lower in r²SCAN once the guest is taken out again, and that gain isn't counted."]}, "run_times": ["the guest's starting places, by geometry alone, 3 runs: 6 to 8 s each on 4 vCPUs (AMD EPYC 9755).", "relaxations with a learned potential, and not DFT, 36 runs (106 atoms): 3 to 15 s each on one shared H100.", "relaxations at each charge, in r²SCAN at the searches' cutoff, in our DFT code, 3 runs (106 atoms): 308 to 323 s each on one H100.", "relaxations at each charge, in r²SCAN at the searches' cutoff, in our DFT code, 19 runs (106 atoms): 828 to 2,721 s each on 4 vCPUs (AMD EPYC 9755).", "relaxations of the film with the guest taken out, in r²SCAN at the searches' cutoff, in our DFT code, 8 runs (105 atoms): 185 to 1,681 s each on 4 vCPUs (AMD EPYC 9755).", "single points in r²SCAN, with the search for lower states, in our DFT code, 7 runs (105 atoms): 142 to 742 s each on 8 vCPUs (AMD EPYC 9755).", "single points in r²SCAN, then r²SCAN+rVV10, then PBEsol, with the search for lower states, in our DFT code, 21 runs (105 to 106 atoms): 105 to 1,069 s each on 8 vCPUs (AMD EPYC, AMD EPYC 9755).", "single points in HSE06, then DD-PBE0, with the search for lower states, in our DFT code, 3 runs (105 atoms): 15 to 18 s each on one H200.", "single points in HSE06, then DD-PBE0, with the search for lower states, in our DFT code, 18 runs (106 atoms): 32 to 56 s each on one H100.", "the free atom in r²SCAN, in our DFT code (1 atoms): 30 s on 8 vCPUs (AMD EPYC).", "the free atom in r²SCAN+rVV10, in our DFT code (1 atoms): 38 s on 8 vCPUs (AMD EPYC).", "the free atom in PBEsol, in our DFT code (1 atoms): 22 s on 8 vCPUs (AMD EPYC).", "the free atom in HSE06, in our DFT code (1 atoms): 49 s on 8 vCPUs (AMD EPYC).", "the free atom in DD-PBE0, in our DFT code (1 atoms): 105 s on 8 vCPUs (AMD EPYC 9755).", "the guest's own crystal, relaxed in r²SCAN, in our DFT code (2 atoms): 19 s on 8 vCPUs (AMD EPYC).", "the guest's own crystal, relaxed in r²SCAN+rVV10, in our DFT code (2 atoms): 22 s on 8 vCPUs (AMD EPYC).", "the guest's own crystal, relaxed in PBEsol, in our DFT code (2 atoms): 13 s on 8 vCPUs (AMD EPYC)."]}